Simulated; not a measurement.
{"formula": "Sc5Mg4Zr", "space_group": "P4/mmm", "property": "relaxed structure and formation energy", "method": {"name": "r²SCAN", "program": "dft", "known_error": "On alloys and other crystals with few anions or none in our tests, it missed measured formation enthalpies by 0.05 eV per atom and volumes by 1.5% on average. Its competing phases and elements may have used any of our builds. Put on one zero, their energies agreed within 0.13 meV per atom in nine of ten, but about one magnetic run in fifty ended in another state."}, "notes": ["The hull is built from a list of measured and predicted phases of these elements, in the same method. Most of those were relaxed by a learned potential and then loosely by DFT, which in a few left the potential's cell as it was.", "In our tests the cohesive energies of 22 transition metals missed by 0.4 eV per atom on average, and a compound carries its elements' errors in proportion.", "The states at the Fermi level are averaged over about 0.1 eV.", "A label such as Sc1 counts that element's sites, in the structure's order.", "The formation energy is relative to hcp Sc (ferromagnetic in r²SCAN, unlike the real metal; the moments lower that metal by about 40 meV per Sc atom), hcp Mg and ω-Zr (lower in r²SCAN than its usual form).", "Our list of phases has no other structure of this formula, so none was compared."], "caution": "Some of these results are doubtful; see the notes after them.", "values": {"formation_energy_eV_per_atom": -0.023, "energy_above_hull_meV_per_atom": 17, "cohesive_energy_eV_per_atom": 3.29, "band_gap_eV": 0.0, "states_at_fermi_level_per_eV_per_atom": 0.96, "unenhanced_sommerfeld_coefficient_mJ_per_K2_per_mol_of_atoms": 2.26, "density_g_per_cm3": 2.93, "volume_Å3_per_atom": 23.46, "magnetic_order": "antiferromagnetic", "kind_of_order_is_decided_in_this_method": false, "net_moment_μB_per_formula_unit": 0.0, "dimensions_of_bonding": 3, "is_polar": false, "nearest_neighbours_Å": {"Sc–Mg": 3.11, "Sc–Zr": 3.18}, "neighbours": {"Sc1": "8 Mg at 3.11 Å and 4 Sc at 3.40 Å [cuboctahedron]", "Sc2": "8 Mg (4 at 3.11 and 4 at 3.14 Å) and 4 Sc at 3.40 Å [cuboctahedron]", "Sc3": "4 Zr at 3.18 Å, 4 Mg at 3.19 Å and 4 Sc at 3.40 Å [cuboctahedron]", "Mg1": "8 Sc at 3.11 Å and 4 Mg at 3.40 Å [cuboctahedron]", "Mg2": "8 Sc (4 at 3.14 and 4 at 3.19 Å) and 4 Mg at 3.40 Å [cuboctahedron]", "Zr": "8 Sc at 3.18 Å and 4 Zr at 3.40 Å [cuboctahedron]"}, "lowest_mixture_of_other_formulas": [{"formula": "Sc4Mg3", "space_group": "I4/mmm", "share_of_atoms": 0.467, "formation_energy_eV_per_atom": -0.036, "structure_is_from": "Alexandria"}, {"formula": "ScMg2Zr", "space_group": "P4mm", "share_of_atoms": 0.4, "formation_energy_eV_per_atom": -0.057, "structure_is_from": "Alexandria"}, {"formula": "Sc", "share_of_atoms": 0.133}], "energy_above_that_mixture_meV_per_atom": 17}, "structure": {"cell": {"a": 3.4, "c": 20.291}, "sites": [["Sc", "1a", 0, 0, 0], ["Sc", "2g", 0, 0, 0.1945], ["Sc", "2g", 0, 0, 0.3972], ["Mg", "2h", 0.5, 0.5, 0.0974], ["Mg", "2h", 0.5, 0.5, 0.2941], ["Zr", "1d", 0.5, 0.5, 0.5]], "relaxed_in": "r²SCAN", "before_relaxation": {"source": "a calculated one from the Alexandria database", "space_group": "P4/mmm", "cell": {"a": 3.345, "c": 20.899}, "sites": [["Sc", "1a", 0, 0, 0], ["Sc", "2g", 0, 0, 0.1946], ["Sc", "2g", 0, 0, 0.3988], ["Mg", "2h", 0.5, 0.5, 0.0971], ["Mg", "2h", 0.5, 0.5, 0.2944], ["Zr", "1d", 0.5, 0.5, 0.5]]}}, "notes_on_the_results": {"notes": ["DFT reaches this structure both by itself and after a learned potential has taken the relaxation's first steps. No distortion of lower symmetry was looked for, except any that an order of spins or orbitals brings, so the crystal may be unstable against one.", "The magnetic order is undecided, since the lowest states are too close to rank with confidence. Only some starts reach its moments, and DFT often gives such a metal moments that the real one lacks, so this one's may not be real."]}, "run_times": {"relaxation_and_ground_state": ["The learned potential PET-MAD, first guess at the structure, which DFT may not use (10 atoms): 14 s on 4 vCPUs (AMD EPYC).", "r²SCAN single point, 25 runs (10 atoms): from 10 s (288 k-points, light settings) to 44 s (196 k-points, spin-polarised, light settings) on 4 vCPUs (AMD EPYC), summing to 9.2 min.", "r²SCAN single point, 26 runs (spin-polarised): from 14 s (20 atoms, 98 k-points, light settings) to 63 s (20 atoms, 242 k-points) on 16 vCPUs (AMD EPYC), summing to 12 min.", "r²SCAN relaxation, 6 runs (spin-polarised): from 18 s (10 atoms, 162 k-points, 6 steps) to 98 s (20 atoms, 121 k-points, 9 steps) on 16 vCPUs (AMD EPYC), summing to 4.6 min.", "r²SCAN relaxation (10 atoms, 64 k-points, spin-polarised, 3 steps): 31 s on 4 vCPUs (AMD EPYC).", "r²SCAN single point with band energies (20 atoms, 242 k-points, bands at 86 k-points, spin-polarised): 86 s on 16 vCPUs (AMD EPYC).", "Together these used 5.3 vCPU-hours."]}}